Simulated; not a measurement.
{"formula": "Ti2AuB2", "space_group": "Cmmm", "property": "relaxed structure and formation energy", "method": {"name": "r²SCAN", "program": "our DFT code", "known_error": "On alloys and other crystals with few anions or none in our tests, it missed measured formation enthalpies by 0.05 eV per atom and volumes by 1.5% on average. Its competing phases and elements may have used any of our builds. Put on one zero, their energies agreed within 0.13 meV per atom in nine of ten, but about one magnetic run in fifty ended in another state."}, "notes": ["A learned potential took the relaxation's first steps, and DFT finished it. No distortion of lower symmetry was looked for, except any that an order of spins or orbitals brings, so the crystal may be unstable against one.", "The values with spin–orbit coupling rest on a further run, with no atom moved. All the others leave it out. In our tests on six compounds, our DFT code and VASP differed by 0.01 eV per atom on average in the coupling's effect on the formation energy.", "The hull is built from a list of measured and predicted phases of these elements, in the same method. Most of those were relaxed by a learned potential and then loosely by DFT, which in a few left the potential's cell as it was.", "In our tests the cohesive energies of 22 transition metals missed by 0.4 eV per atom on average, and a compound carries its elements' errors in proportion.", "The states at the Fermi level are averaged over about 0.1 eV.", "The formation energy is relative to ω-Ti (lower in r²SCAN than its usual form), fcc Au and α-rhombohedral B.", "Our list of phases has no other structure of this formula, so none was compared."], "values": {"formation_energy_eV_per_atom": -0.794, "energy_above_hull_meV_per_atom": 66, "cohesive_energy_eV_per_atom": 5.83, "band_gap_eV": 0.0, "states_at_fermi_level_per_eV_per_atom": 0.34, "unenhanced_sommerfeld_coefficient_mJ_per_K2_per_mol_of_atoms": 0.81, "density_g_per_cm3": 8.88, "volume_Å3_per_atom": 11.75, "magnetic_order": "none", "formation_energy_with_spin_orbit_eV_per_atom": -0.811, "band_gap_with_spin_orbit_eV": 0.0, "states_at_fermi_level_with_spin_orbit_per_eV_per_atom": 0.35, "dimensions_of_bonding": 3, "is_polar": false, "nearest_neighbours_Å": {"B–B": 1.76, "Ti–B": 2.33, "Au–B": 2.4}, "neighbours": {"Ti": "6 B (2 at 2.33 and 4 at 2.39 Å), 7 Ti at 2.77 to 3.39 Å and 4 Au at 2.84 Å", "Au": "2 B at 2.40 Å (180° apart), 8 Ti at 2.84 Å and 2 Au at 3.05 Å", "B": "2 B at 1.76 Å (120° apart), 6 Ti (2 at 2.33 and 4 at 2.39 Å) and 1 Au at 2.40 Å"}, "lowest_mixture_of_other_formulas": [{"formula": "TiB2", "space_group": "P6/mmm", "share_of_atoms": 0.6, "formation_energy_eV_per_atom": -1.115, "structure_is_from": "the Materials Project"}, {"formula": "TiAu", "space_group": "Pmma", "share_of_atoms": 0.4, "formation_energy_eV_per_atom": -0.478, "structure_is_from": "the Materials Project"}], "energy_above_that_mixture_meV_per_atom": 66}, "structure": {"cell": {"a": 3.049, "b": 11.378, "c": 3.388}, "sites": [["Ti", "4i", 0, 0.1483, 0], ["Au", "2c", 0.5, 0, 0.5], ["B", "4j", 0, 0.2889, 0.5]], "relaxed_in": "r²SCAN", "before_relaxation": {"source": "a calculated one from the Open Quantum Materials Database", "space_group": "Cmmm", "cell": {"a": 3.05, "b": 11.499, "c": 3.392}, "sites": [["Ti", "4i", 0, 0.1494, 0], ["Au", "2c", 0.5, 0, 0.5], ["B", "4j", 0, 0.2884, 0.5]]}}, "notes_on_the_results": {"notes": ["No lower state came from starting with parallel spins."]}, "run_times": {"relaxation_and_ground_state": ["The learned potential PET-MAD, first guess at the structure, which DFT may not use (5 atoms): 12 s on 4 vCPUs (Intel Xeon).", "Our DFT code, r²SCAN single point, 5 runs (5 atoms): from 6 s (189 k-points, spin-polarised) to 13 s (1,760 k-points) on 4 vCPUs (AMD EPYC), summing to 45 s.", "Our DFT code, r²SCAN relaxation (5 atoms, 630 k-points, 9 steps): 21 s on 4 vCPUs (AMD EPYC).", "Our DFT code, r²SCAN relaxation (5 atoms, 1,760 k-points, 5 steps): 9 s on 16 vCPUs (AMD EPYC).", "Our DFT code, r²SCAN single point with band energies (5 atoms, 720 k-points, bands at 594 k-points): 14 s on 4 vCPUs (AMD EPYC).", "Our DFT code, r²SCAN single point with density of states (5 atoms, 405 k-points, 3,240-point k-mesh for the density of states): 11 s on 4 vCPUs (AMD EPYC).", "Our DFT code, r²SCAN+SOC single point with density of states (5 atoms, 405 k-points, 3,240-point k-mesh for the density of states): 17 s on 16 vCPUs (AMD EPYC).", "Together these used 14 vCPU-minutes."]}}